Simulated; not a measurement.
{"formula": "Mn4(PO4)3", "space_group": "Cc", "property": "a calculation that gave no result", "of": {"calculation": "a switching path"}, "method": {"name": "a switching path, for the crystal as relaxed in r²SCAN+U (U = 1.7 eV on Mn)", "program": "The DFT code for the ground state"}, "notes": ["The remaining notes are on the crystal's structure and ground state.", "In our tests on oxides of divalent Mn or Ni, the gap in r²SCAN with a U was mostly too narrow, by up to 1.8 eV.", "r²SCAN+U can choose the wrong magnetic order, or give one to a crystal that really has none."], "caution": "The crystal's structure or ground state is in some doubt; see the notes after the results.", "structure": {"cell": {"a": 12.279, "b": 12.614, "c": 6.446, "beta": 115.66}, "sites": [["Mn", "4a", 0, 0.0074, 0], ["Mn", "4a", 0.0177, 0.252, 0.2028], ["Mn", "4a", 0.2342, 0.3462, 0.0739], ["Mn", "4a", 0.3024, 0.1409, 0.8202], ["P", "4a", 0.0162, 0.2054, 0.6985], ["P", "4a", 0.2569, 0.3981, 0.5809], ["P", "4a", 0.2708, 0.1198, 0.297], ["O", "4a", 0.0569, 0.2776, 0.9089], ["O", "4a", 0.1101, 0.1264, 0.6864], ["O", "4a", 0.1344, 0.1114, 0.2434], ["O", "4a", 0.1934, 0.34, 0.3471], ["O", "4a", 0.2009, 0.5082, 0.5573], ["O", "4a", 0.2379, 0.3316, 0.7607], ["O", "4a", 0.2822, 0.1996, 0.1186], ["O", "4a", 0.3174, 0.0155, 0.2559], ["O", "4a", 0.3452, 0.1667, 0.537], ["O", "4a", 0.3958, 0.4088, 0.6527], ["O", "4a", 0.4226, 0.3758, 0.2138], ["O", "4a", 0.4687, 0.2278, 0.979]], "relaxed_in": "r²SCAN+U (U = 1.7 eV on Mn)", "starting_structure": "a calculated one from the Materials Project"}, "ground_state": {"method": "r²SCAN+U", "program": "dft", "energy_above_hull_meV_per_atom": 12, "magnetic_order": "ferrimagnetic", "kind_of_order_is_decided_in_this_method": false}, "notes_on_the_results": {"notes": ["The polarisation would be the change from a reference, a non-polar structure halfway to the reversed crystal, and each one that DFT was given couldn't be relaxed, or changed too far as it relaxed. The search found only far references, which take a large shear, or a shift of over 1.2 Å for some atom or 0.56 Å as a root mean square. A real crystal may well not switch by so long a route.", "The remaining notes are on the crystal's structure and ground state.", "The crystal's relaxation moved far from the starting structure.", "The magnetic order is undecided, since the lowest states are too close to rank with confidence."]}, "run_times": {"this_calculation": ["r²SCAN+U relaxation, 4 runs (38 atoms, spin-polarised): from 27 s (36 k-points, 2 steps) to 18 min (60 k-points, 30 steps) on 16 vCPUs, summing to 30 min.", "r²SCAN+U single point, 2 runs (38 atoms, spin-polarised): 49 s (80 k-points) and 5.2 min (210 k-points) on 16 vCPUs.", "Together these used 9.6 vCPU-hours."]}}